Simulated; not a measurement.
{"formula": "Zr4N5", "space_group": "C2/m", "property": "phonon-limited electrical resistivity", "method": {"name": "Harmonic phonons and their coupling to the electrons by linear response in r²SCAN, without spin–orbit coupling, and then the Boltzmann equation, whose result our own script scales to the converged plasma energy", "program": "dft", "known_error": "In our tests it gave 0.35 to 1.6 times the measured resistivities of 37 compounds, and typically 0.85 times."}, "notes": ["The mesh of phonons stands for a supercell 11 Å wide. The electrons' smearing of 0.4 eV, with which the phonons were calculated, can hide a weak charge-density wave. For the sums over the Fermi surface, the phonons and their coupling were interpolated onto a much denser mesh.", "The resistivity that is given without an axis is the inverse of the conductivity's mean over directions, the mean free path is a mean too, and the plasma energy a root mean square.", "In our tests on 20 superconductors, λ in r²SCAN was typically 1.5 times the value inferred from experiment."], "caution": "Some of these results are doubtful; see the notes after them.", "structure": {"cell": {"a": 10.78, "b": 3.224, "c": 8.121, "beta": 122.56}, "sites": [["Zr", "4i", 0.2327, 0, 0.3178], ["Zr", "4i", 0.4151, 0, 0.1161], ["N", "2a", 0, 0, 0], ["N", "4i", 0.1975, 0, 0.8112], ["N", "4i", 0.3757, 0, 0.6233]], "relaxed_in": "r²SCAN", "starting_structure": "a calculated one from the Open Quantum Materials Database"}, "values": {"resistivity_300K_microohm_cm": 88, "principal_resistivity_300K_microohm_cm": [49, 100, 240], "directions_of_principal_resistivity": ["along b", "at 5° to a", "at 38° to c"], "resistivity_rise_300K_percent_per_K": 0.46, "resistivity_77K_microohm_cm": 6.9, "resistivity_of_8nm_wire_along_best_of_three_axes_300K_microohm_cm": 69, "current_weighted_mean_free_path_300K_nm": 3.9, "drude_lifetime_300K_fs": 7.3, "electronic_thermal_conductivity_by_wiedemann_franz_300K_W_per_m_K": 8.3, "plasma_energy_eV": 2.8, "principal_plasma_energy_eV": [1.8, 2.5, 3.7], "directions_of_principal_plasma_energy": ["at 38° to c", "at 6° to a", "along b"], "root_mean_square_fermi_speed_1e6_m_per_s": 0.41, "states_of_both_spins_at_fermi_level_per_eV_per_atom": 0.23, "electron_phonon_coupling_lambda": 0.67, "transport_electron_phonon_coupling": 0.7, "phonon_energy_below_which_half_of_the_transport_coupling_lies_meV": 36, "phonon_energy_below_which_half_of_the_resistivity_at_77K_lies_meV": 17}, "ground_state": {"method": "r²SCAN", "program": "dft", "energy_above_hull_meV_per_atom": 0, "magnetic_order": "none"}, "notes_on_the_results": {"notes": ["In μΩ cm, the resistivity is 1207 times the transport coupling, λ_tr, over the square of the plasma energy in eV, times 0.81 for how fully 300 K excites the phonons, and times 0.98 for the rest: the current favours the states that scatter least, and the bands change within kT of the Fermi level. The rise with temperature and the value at 77 K are by Ziman's formula, which at 77 K lay 10 to 80% above the full Boltzmann equation in our tests.", "The wire is a square one along b, the best of three directions at right angles, whose walls scatter every electron diffusely. Wires in other directions may differ: in our two tests on cubic metals, they gave up to 7% more in NiAl, and about twice as much in ReO₃.", "The mean free path isn't scaled to the converged plasma energy, and its convergence with the mesh for the Fermi surface wasn't checked. With an eighth of the points on the mesh for the Fermi surface, the resistivity comes out within 1%, and the wire's differs by under 1%. The full mesh's density of states is within 3% of the converged one. The phonons' own mesh wasn't refined. At q = (0, 0, 0.5), q = (0.5, 0.5, 0) and q = (1, 0, −0.5) in the reciprocal axes of the cell that is given, where a distortion would double the primitive cell, the phonons are merely interpolated, so an instability there could be missed."]}, "run_times": {"this_property": ["r²SCAN single point, 2 runs (9 atoms): 6 s (108 k-points) and 17 s (800 k-points) on 4 vCPUs (Intel Xeon).", "r²SCAN relaxation (9 atoms, 300 k-points, 4 steps): 17 s on 4 vCPUs (Intel Xeon Platinum 8488C).", "r²SCAN DFPT electron–phonon coupling with its ground state, Boltzmann resistivity and Eliashberg equations (9 atoms, 432 k-points, 16-point q-mesh, 8,192-point fine k- and q-mesh): 59 min on 60 vCPUs (AMD EPYC).", "Together these used 59 vCPU-hours."]}}